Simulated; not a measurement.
{"material": "amorphous Ga₄₇Zn₂₇Al₁₄In₁₂ oxide", "family": "amorphous oxide semiconductors", "design": {"base": "Ga", "second": "Zn", "second_percent": 27, "third": "Al", "third_percent": 14, "fourth": "In", "fourth_percent": 12}, "nominal_atomic_percent": {"Al": 5.92, "Ga": 19.87, "In": 5.07, "O": 57.72, "Zn": 11.42}, "method": "The learned potential PET-MAD-S 1.6 cooled 6 melts of about 99 atoms (starting temperature 2900 to 3100 K) at 63 to 67 K/ps, with its pressure corrected to DFT's, to 45% of their starting temperature, and then to 300 K in a few ps. r²SCAN+rVV10 then relaxed each glass's atoms and volume at 0 K. Springs kept the hot anions from pairing. So fast a quench leaves more disorder than a real glass has, and the composition may really crystallise or unmix. VASP then calculated the cells in r²SCAN+rVV10 at one k-point, without spin. A cell counts as relaxed if no force is over 0.15 eV/Å. A learned potential proposes how the ions follow a strain or a field, and directions in which it slides are pinned. That can leave one cell's modulus a fifth too high. The moduli are Voigt's averages, an upper bound. Neighbours are counted within 1.32 times the cation's usual distance to its three nearest anions, and their means are over the cations. The mean bond length averages each kind of bond's median. The formation energy is from the elements' crystals and molecules, whose runs had their own cutoff and k-meshes, with no correction. The electrons' responses are plain r²SCAN's. The spectrum is of independent electrons on a finer mesh, with the empty bands raised by HSE06's shift. Tauc's line is fitted where α is 30,000 to 200,000 per cm, and no gap is given where it ends well below the cells' lowest transitions. The index is at 633 nm, from ε∞ in a finite field, with that spectrum's dispersion.", "check_against_measurements": {"summary": "Against measurements on dense films and bulk glasses of oxides and oxynitrides, this method's mean error, and its root-mean-square error in a change, were: density 1% low and 5% (45 cases); Young's modulus 18% low and 21% (29 cases); index 1% high and 3% (34 cases); dielectric constant κ 3% low and 37% (76 cases); Tauc gap 13% low and 23% (31 cases, and 1 with no value). Over amorphous materials of all sorts, they were 1% high and 2% for 50 bond lengths, and 1% high and 13% for 53 coordination numbers. No formation energy or thermal conductivity was compared.", "properties": {"density": {"bar": "met", "least_change_taken_as_resolved": "12%"}, "Young's modulus": {"bar": "missed, with an error in a change of 21% (23% among films), against a bar of 11% and 64% for predicting no change", "least_change_taken_as_resolved": "26%"}, "refractive index": {"bar": "missed, with an error in a change of 4.1% among films, against a bar of 3.5% and 19% for predicting no change", "least_change_taken_as_resolved": "7%"}, "dielectric constant κ": {"bar": "missed, with an error in a change of 37% (45% among films), against a bar of 15% and 90% for predicting no change", "least_change_taken_as_resolved": "57%"}, "mean bond length": {"bar": "missed, with an error in a change of 2.7% among films, against a bar of 2% and 22% for predicting no change", "least_change_taken_as_resolved": "4%"}, "mean coordination number": {"bar": "missed, with an error in a change of 13% (15% among films), against a bar of 10% and 69% for predicting no change", "least_change_taken_as_resolved": "17%"}}}, "density_g_per_cm3": {"mean": 5.141, "standard_error": 0.047, "cells": 6}, "youngs_modulus_gpa": {"mean": 108.317, "standard_error": 4.569, "cells": 6}, "refractive_index": {"mean": 1.895, "standard_error": 0.003, "cells": 4}, "static_dielectric_constant": {"mean": 11.257, "standard_error": 0.325, "cells": 4}, "mean_coordination": {"mean": 4.575, "standard_error": 0.061, "cells": 6}, "mean_bond_length_angstrom": {"mean": 1.938, "standard_error": 0.008, "cells": 6}, "formation_energy_ev_per_atom": {"mean": -2.053, "standard_error": 0.003, "cells": 6}, "reuss_lower_bound_on_youngs_modulus_gpa": 101.753, "neighbours": {"Al": {"O": {"number": 4.389, "median_distance_angstrom": 1.785}}, "Ga": {"O": {"number": 4.441, "median_distance_angstrom": 1.879}}, "In": {"O": {"number": 5.633, "median_distance_angstrom": 2.161}}, "O": {"Al": {"number": 0.459, "median_distance_angstrom": 1.785}, "Ga": {"number": 1.523, "median_distance_angstrom": 1.879}, "In": {"number": 0.491, "median_distance_angstrom": 2.161}, "Zn": {"number": 0.878, "median_distance_angstrom": 1.995}}, "Zn": {"O": {"number": 4.441, "median_distance_angstrom": 1.995}}}, "notes_on_the_results": {"remarks": ["HSE06's highest filled and lowest empty levels at Γ, which may be a defect's, lie 3.32, 3.18, 3.10, 3.11 eV apart in the cells. It puts the six levels on each side of the gap 1.25 eV further apart, on average, than r²SCAN does.", "No Tauc gap is given, since the fitted line ends below the cells' lowest transitions.", "The cells' own indices are 1.889, 1.892, 1.900, 1.900, and those cells' mean density is 5.165 g/cm³."]}, "run_times": ["melt and quench on the learned potential PET-MAD-S 1.6 (with VASP's single points, to correct its pressure), 6 runs (97 to 104 atoms): 3,021 to 4,215 s each on 16 vCPUs (AMD EPYC).", "r²SCAN+rVV10 relaxation in VASP, 6 runs (97 to 104 atoms): 628 to 4,594 s each on 16 vCPUs (AMD EPYC, Intel Xeon).", "r²SCAN response to a field in VASP, 4 runs (97 to 104 atoms): 1,901 to 5,683 s each on 16 vCPUs (AMD EPYC, Intel Xeon).", "r²SCAN+rVV10 force constants in VASP, 4 runs (97 to 104 atoms): 1,554 to 2,408 s each on 16 vCPUs (AMD EPYC, Intel Xeon).", "r²SCAN+rVV10 elastic constants in VASP, 6 runs (97 to 104 atoms): 1,630 to 5,323 s each on 16 vCPUs (AMD EPYC, Intel Xeon).", "HSE06 levels in VASP, 4 runs (97 to 104 atoms): 337 to 433 s each on 16 vCPUs (AMD EPYC, Intel Xeon).", "r²SCAN optical spectrum in VASP, 4 runs (97 to 104 atoms): 1,195 to 2,348 s each on 16 vCPUs (AMD EPYC, Intel Xeon)."]}